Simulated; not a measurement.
{"formula": "V6W5Ru", "space_group": "Immm", "property": "orbital make-up of the electronic states", "method": {"name": "r²SCAN, with Löwdin's projections of the states", "program": "our DFT code", "known_error": "In our tests on 61 crystals, our DFT code and VASP agreed within 0.05 eV on a centre and 1 point on a share nine times in ten, but another choice of orbitals often changes a share by 10 to 60% of itself, and typically moves a centre by 0.1 eV, or by 0.3 for an early metal's d and 0.7 for a metal's p."}, "notes": ["Our DFT code projects the states on free atoms' orbitals, made orthogonal by Löwdin's method, and our own script averages over energy, so counts and shares are approximate.", "A shell's centre is the mean energy of the middle 80% of its filled states, over all its element's atoms, and its marks are the means around their 10% and 90% points. Its count includes its share of the bonds, so a formally empty shell has one too.", "Energies are from the Fermi level, and states are counted down to −12 eV, or −17 for V 3d and W 5d. A shell may have gaps between its marks, so its centre is a mean and needn't be a level. Weight in a distant band can pull a mark far out, and the centre too.", "Densities of states are of both spins, and are converged to about 5%, except beside narrow peaks and in dips. Those at the Fermi level are averaged over about 0.1 eV, so beside a steep edge they take in its tail.", "The rest of the states lies in shells that aren't named, such as most elements' outer s, or in no orbital, as between the atoms. Most metals' empty p shells aren't projected on, so their neighbours' counts and shares take in part of that weight.", "These states are calculated without spin–orbit coupling, which would split W 5d."], "values": {"filled_shells": {"V 3d": {"electrons_per_atom": 3.9, "centre_eV": -1.85, "lower_mark_eV": -4.0, "upper_mark_eV": -0.5}, "W 5d": {"electrons_per_atom": 5.1, "centre_eV": -2.33, "lower_mark_eV": -4.3, "upper_mark_eV": -0.7}, "Ru 4d": {"electrons_per_atom": 7.2, "centre_eV": -3.01, "lower_mark_eV": -4.4, "upper_mark_eV": -1.2}}, "states_at_the_fermi_level_per_eV_per_atom": 0.49, "mean_states_per_eV_per_atom_in_ranges_from_the_fermi_level": {"−1.5 to 0 eV": 1.24, "−0.3 to 0 eV": 0.6, "0 to 0.3 eV": 0.46, "0 to 1.5 eV": 0.69}, "shares_at_the_fermi_level_percent": {"V 3d": 46, "W 5d": 29, "Ru 4d": 5, "the rest": 20}, "states_at_the_fermi_level_per_eV_per_atom_of_its_element": {"V 3d": 0.45, "W 5d": 0.35, "Ru 4d": 0.28}}, "structure": {"cell": {"a": 4.319, "b": 6.107, "c": 12.944}, "sites": [["V", "4g", 0, 0.2511, 0], ["V", "8l", 0, 0.2493, 0.3342], ["W", "2b", 0, 0.5, 0.5], ["W", "4i", 0, 0, 0.1663], ["W", "4j", 0.5, 0, 0.3336], ["Ru", "2c", 0.5, 0.5, 0]], "relaxed_in": "r²SCAN", "starting_structure": "a calculated one from the Alexandria database"}, "ground_state": {"method": "r²SCAN", "program": "our DFT code", "energy_above_hull_meV_per_atom": 18, "magnetic_order": "none"}, "notes_on_the_results": {"notes": ["Within 1.5 eV of the Fermi level the density of states, per eV and atom and averaged over about 0.1 eV, is highest (1.65) at −0.85 eV. Within 1.5 eV of the Fermi level it is lowest (0.39) at +0.35 eV."]}, "run_times": {"this_property": ["Our DFT code, r²SCAN single point with density of states (12 atoms, 9×9×9 k-mesh, 16×16×16 k-mesh for the density of states): 65 s on 16 vCPUs (AMD EPYC)."]}}